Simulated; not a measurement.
{"formula": "Ba2Pt5B4", "space_group": "C2/m", "property": "optical response and colour of a metal", "method": {"name": "r²SCAN", "program": "dft", "known_error": "In our tests on 21 metals, its reflectance near 633 nm missed the measured one by 4 percentage points in the median, but by 19 to 28 in copper, TiN and AuAl₂, and in an earlier test by 38 in VN."}, "notes": ["The spectrum is that of independent particles, without local fields or spin–orbit coupling. The free electrons' damping isn't calculated, but taken as 0.1 eV. The transitions between bands are smeared by 0.1 eV, and their lifetimes, which would smooth peaks and dips, are left out.", "A reflectance is a flat surface's at normal incidence, and the colour is that of its mirror reflection in daylight. They and ε are means over polarisations. The film is free-standing and has that mean ε, and the sunlight is AM1.5G. The sphere is far smaller than the wavelength, and a value for a range is a mean over photon energy.", "The lowest plasmon is taken as the first energy at which ε₁ rises through zero with an ε₂ under 2, or under 5 if that zero is sharp."], "values": {"unscreened_plasma_energy_of_free_electrons_eV": 3.22, "least_unscreened_plasma_energy_over_polarisations_eV": 2.07, "polarisation_of_plasmon_and_onset": "in the direction in which the crystal conducts best", "lowest_plasmon_eV": null, "interband_onset_eV": null, "reflectance_percent": {"450 nm": 46, "550 nm": 43, "633 nm": 46, "650 nm": 46}, "permittivity_at_633_nm": {"ε1": 2.4, "ε2": 15}, "interband_ε2": {"0.5 eV": 42, "0.75 eV": 21, "1 eV": 19, "1.25 eV": 20, "1.5 eV": 18, "2 eV": 15, "3 eV": 12, "5 eV": 6.3}, "colour_CIELAB": {"L*": 72, "a*": 2, "b*": -2, "C*": 3}, "sunlight_absorbed_by_an_opaque_piece_percent": 49, "daylight_through_a_10_nm_film_percent": 32, "width_of_hyperbolic_range_eV": 0.25, "absorption_of_a_small_sphere_in_water_um2_per_um3": {"400 to 700 nm": 16, "700 to 1350 nm": 7.1}, "mean_interband_ε2_from_800_to_2500_nm": 22}, "structure": {"cell": {"a": 10.294, "b": 5.562, "c": 7.495, "beta": 123.87}, "sites": [["Ba", "4i", 0.2828, 0, 0.878], ["Pt", "2a", 0, 0, 0], ["Pt", "8j", 0.0769, 0.243, 0.376], ["B", "4i", 0.22, 0, 0.3262], ["B", "4i", 0.4032, 0, 0.3833]], "relaxed_in": "r²SCAN", "starting_structure": "a calculated one from the Alexandria database"}, "ground_state": {"method": "r²SCAN", "program": "dft", "energy_above_hull_meV_per_atom": 45, "magnetic_order": "none"}, "notes_on_the_results": {"notes": ["The free electrons' plasma energy is 3.22 eV (3.8 at 11° from a, 3.5 along b and 2.1 at 45° from c). The plasmon is given for light polarised in the direction in which the crystal conducts best. That polarisation's ε₁ first rises through zero at 1.44 eV, but with an ε₂ of 14 that is too damped to count as a plasmon. That polarisation has no plasmon up to 24 eV.", "For light polarised in the direction in which the crystal conducts best, the ε₂ of the transitions between bands is already over 1 at 0.3 eV, the lowest energy that is looked at, so no onset is given.", "At 633 nm, by axis, ε is −3.0 + 16i at 5° from c, 3.8 + 11i along b and 6.3 + 19i nearly perpendicular to the bc plane. Depending on the polarisation, the reflectance runs from 38 to 54%, a contrast of 15 points by the unrounded values.", "The absorption of a small sphere of it in water has no strong, clear peak between 0.5 and 5 eV, but rises to 54 μm² per μm³ by 5 eV. The sphere's plasmon needs ε₁ near −3.5 and a small ε₂.", "From 0.65 eV to 0.90 eV the crystal is hyperbolic: ε₁ is negative for one polarisation and positive for another, and in both larger in size than ε₂. The loss matters least at 0.70 eV, where ε is −38 + 31i at 9° from a and 18 + 15i nearly perpendicular to the ab plane. Its lower end is set by the positive ε₁, and just beyond it ε is 15 + 16i nearly perpendicular to the ab plane. Its upper end is set by the negative ε₁, and just beyond it ε is −18 + 19i at 10° from a."]}, "run_times": {"this_property": ["r²SCAN single point with independent-particle optics (11 atoms, 384 k-points, 151 bands, k·p interpolation between the k-points): 51 s on 16 vCPUs (AMD EPYC)."]}}